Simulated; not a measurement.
{"formula": "Li2In2Se3S", "space_group": "C2", "property": "orbital make-up of the electronic states", "method": {"name": "r²SCAN+rVV10, with Löwdin's projections of the states", "program": "our DFT code", "known_error": "In our tests on 61 crystals, our DFT code and VASP agreed within 0.05 eV on a centre and 1 point on a share nine times in ten, but another choice of orbitals often changes a share by 10 to 60% of itself, and typically moves a centre by 0.1 eV, or by 0.3 for an early metal's d and 0.7 for a metal's p."}, "notes": ["Our DFT code projects the states on free atoms' orbitals, made orthogonal by Löwdin's method, and our own script averages over energy, so counts and shares are approximate.", "A shell's centre is the mean energy of the middle 80% of its filled states, over all its element's atoms, and its marks are the means around their 10% and 90% points. Its count includes its share of the bonds, so a formally empty shell has one too.", "Energies are from the valence-band top, and states are counted down to −17 eV. A shell may have gaps between its marks, so its centre is a mean and needn't be a level. Weight in a distant band can pull a mark far out, and the centre too.", "The shares of the highest filled and the lowest empty state are means over any states that are degenerate with them. Those within 0.3 eV can differ, since a flatter band nearby can outweigh that state.", "These states are calculated without spin–orbit coupling, which would split In 5p and Se 4p.", "The remaining notes are on the crystal's structure and ground state.", "The gap in r²SCAN+rVV10 is typically 20 to 30% too narrow, by our tests."], "caution": "Some of these results are doubtful; see the notes after them.", "structure": {"cell": {"a": 12.918, "b": 5.915, "c": 5.842, "beta": 116.61}, "sites": [["Li", "4c", 0.1182, 0, 0.8547], ["In", "4c", 0.1244, 0.4846, 0.3784], ["Se", "2a", 0, 0.7473, 0], ["Se", "4c", 0.2502, 0.7377, 0.7648], ["S", "2b", 0, 0.2412, 0.5]], "relaxed_in": "r²SCAN+rVV10", "starting_structure": "a calculated one from the Open Quantum Materials Database"}, "values": {"filled_shells": {"In 5s": {"electrons_per_atom": 1.0, "centre_eV": -5.59, "lower_mark_eV": -12.2, "upper_mark_eV": -3.8}, "In 5p": {"electrons_per_atom": 1.5, "centre_eV": null, "lower_mark_eV": null, "upper_mark_eV": -1.3}, "Se 4p": {"electrons_per_atom": 4.8, "centre_eV": -1.57, "lower_mark_eV": -3.9, "upper_mark_eV": -0.5}, "S 3p": {"electrons_per_atom": 4.9, "centre_eV": -1.93, "lower_mark_eV": -4.2, "upper_mark_eV": -0.7}}, "shares_within_0.3_eV_of_the_valence_band_top_percent": {"Se 4p": 82, "S 3p": 14, "In 5p": 1, "the rest": 2}, "shares_within_0.3_eV_of_the_conduction_band_bottom_percent": {"In 5s": 29, "Se 4p": 23, "S 3p": 6, "In 5p": 1, "the rest": 41}, "shares_of_the_highest_filled_state_percent": {"Se 4p": 83, "S 3p": 14, "In 5p": 1, "the rest": 2}, "shares_of_the_lowest_empty_state_percent": {"In 5s": 28, "Se 4p": 19, "S 3p": 5, "the rest": 48}}, "ground_state": {"method": "r²SCAN+rVV10", "program": "our DFT code", "energy_above_hull_meV_per_atom": 2, "magnetic_order": "none"}, "notes_on_the_results": {"notes": ["Part of In 5p lies far down, among the s bands, which pull its lower mark down to −11.8 eV, and can pull its centre too, which comes out at −4.67 eV, so neither is given as a value.", "The rest of the states lies in shells that aren't named, such as most elements' outer s, or in no orbital, as between the atoms. At the conduction-band bottom it is so large that the named shells are a poor description. Most metals' empty p shells aren't projected on, so their neighbours' counts and shares take in part of that weight."]}, "run_times": {"this_property": ["Our DFT code, r²SCAN+rVV10 single point with density of states (8 atoms, 5×5×5 k-mesh, 11×11×11 k-mesh for the density of states): 59 s on 16 vCPUs (Intel Xeon)."]}}